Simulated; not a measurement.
{"material": "amorphous La₀.₆Mg₀.₄O₀.₇₉N₀.₃₄ on GaN", "family": "amorphous insulators on GaN and silicon carbide", "design": {"channel": "GaN", "host": "La", "guest": "Mg", "share": 0.4, "nitrogen": 0.3}, "what": "one periodic stack of amorphous La₀.₆Mg₀.₄O₀.₇₉N₀.₃₄ and GaN(0001), with two interfaces", "formula": "Ga120La33Mg22H18N141O49", "method": "Quenched from the melt with the learned potential PET-MAD, and partly relaxed in r²SCAN with the channel's inner planes held. The barriers use this stack's line-up, HSE06 edges for the channel, and dielectric-dependent PBE0 edges for the vibrating glass. The channel is two mirrored halves, whose backs are capped with hydrogen and face each other across a gap.", "check_against_measurements": {"summary": "Barriers for holes were compared with 18 photoemission values from three groups, mostly of simple oxides on GaN. A change of insulator within one group's values was 0.63 eV off, against 1.03 eV for predicting no change, but among the metal oxides alone it was hardly better than predicting no change. Barriers for electrons failed the same check (1.6 eV off, no better than no change), and oxynitrides, the interface's own dipole and the other properties are unchecked.", "properties": {"barrier for holes": {"bar": "missed, with an error in a change of 0.63 eV, where 0.5 was allowed and predicting no change gives 1.03", "least_change_taken_as_resolved": "0.65 eV"}}, "failed": {"barrier for electrons": "an error in a change of 1.63 eV, against a bar of 0.50 and 1.60 for predicting no change"}}, "known_limit": "Against 12 measured cases on GaN and SiC, ten of this method's conduction edges were within about 0.8 eV, as often high as low. MgO's was about 3 eV too low, and that of an oxide of Al and Ti 1.5 eV too high. So a change in the barrier for electrons between insulators was no better than predicting none.", "caveats": ["By our own rule, a cell is partly crystallised if its cations' strongest Bragg peak is over half a perfect crystal's. Glassy ones have 0.15 to 0.4 of it, and some lie between.", "The hybrid's gaps of these glasses can miss those of real films by about 2 eV either way. Silica's is 9.9 eV against a measured 8.9 (Afanas'ev and Stesmans, 2000), and MgO's barriers on GaN are 2.3 eV for holes and 0.1 for electrons, against a measured 1.2 and 2.8 (Supardan and colleagues, 2019)."], "against_photoemission": "This very pair wasn't compared. In the check's La₂O₃ on GaN, the barrier for holes is 0.97 eV below one group's measured value. Nitrogen moves the valence edge, and this design may miss by another amount.", "quench_ps": 13.8, "partly_crystallised": false, "strongest_bragg_peak_of_the_cations": 0.173, "barriers_ev": {"electrons": 0.702, "holes": -0.864}, "r2scan_gap_at_one_k_point_ev": 1.057, "largest_force_left_ev_angstrom": 0.586, "structure_from_learned_potential": {"lattice_angstrom": [[9.567, 5.524, 0.0], [-9.567, 5.524, 0.0], [0.0, 0.0, 50.912]], "sites_fractional": [["Ga", 0.9995, 0.4963, 0.5501], ["Ga", 0.1711, 0.8399, 0.5543], ["Ga", 0.9961, 0.9946, 0.5505], ["Ga", 0.1653, 0.3285, 0.5532], ["Ga", 0.3319, 0.6621, 0.5447], ["Ga", 0.3385, 0.1733, 0.5529], ["Ga", 0.5115, 0.5102, 0.554], ["Ga", 0.6655, 0.8326, 0.5382], ["Ga", 0.4988, 0.9888, 0.5556], ["Ga", 0.6659, 0.3258, 0.5516], ["Ga", 0.8401, 0.6658, 0.5495], ["Ga", 0.8313, 0.1624, 0.5512], ["N", 0.1675, 0.6699, 0.5395], ["N", 0.3381, 0.0026, 0.541], ["N", 0.1652, 0.1639, 0.5393], ["N", 0.3347, 0.4957, 0.5395], ["N", 0.495, 0.8285, 0.5361], ["N", 0.5039, 0.3387, 0.5394], ["N", 0.6733, 0.6675, 0.5367], ["N", 0.8344, 0.0011, 0.5366], ["N", 0.6627, 0.1579, 0.539], ["N", 0.8331, 0.4951, 0.538], ["N", 0.0057, 0.8329, 0.5383], ["N", 0.0012, 0.3299, 0.5388], ["Ga", 0.1647, 0.6679, 0.4998], ["Ga", 0.3342, 0.0009, 0.5017], ["Ga", 0.1675, 0.1668, 0.5007], ["Ga", 0.3336, 0.4969, 0.5001], ["Ga", 0.4969, 0.8348, 0.4976], ["Ga", 0.5004, 0.3333, 0.5009], ["Ga", 0.667, 0.662, 0.4984], ["Ga", 0.8379, 0.0046, 0.4982], ["Ga", 0.6656, 0.1654, 0.5008], ["Ga", 0.8324, 0.4981, 0.4999], ["Ga", 0.0014, 0.8336, 0.5001], ["Ga", 0.0007, 0.3328, 0.5004], ["N", 0.0, 0.5, 0.4875], ["N", 0.1667, 0.8333, 0.4875], ["N", 0.0, 0.0, 0.4875], ["N", 0.1667, 0.3333, 0.4875], ["N", 0.3333, 0.6667, 0.4875], ["N", 0.3333, 0.1667, 0.4875], ["N", 0.5, 0.5, 0.4875], ["N", 0.6667, 0.8333, 0.4875], ["N", 0.5, 0.0, 0.4875], ["N", 0.6667, 0.3333, 0.4875], ["N", 0.8333, 0.6667, 0.4875], ["N", 0.8333, 0.1667, 0.4875], ["Ga", 0.0, 0.5, 0.4491], ["Ga", 0.1667, 0.8333, 0.4491], ["Ga", 0.0, 0.0, 0.4491], ["Ga", 0.1667, 0.3333, 0.4491], ["Ga", 0.3333, 0.6667, 0.4491], ["Ga", 0.3333, 0.1667, 0.4491], ["Ga", 0.5, 0.5, 0.4491], ["Ga", 0.6667, 0.8333, 0.4491], ["Ga", 0.5, 0.0, 0.4491], ["Ga", 0.6667, 0.3333, 0.4491], ["Ga", 0.8333, 0.6667, 0.4491], ["Ga", 0.8333, 0.1667, 0.4491], ["N", 0.1667, 0.6667, 0.4365], ["N", 0.3333, 1.0, 0.4365], ["N", 0.1667, 0.1667, 0.4365], ["N", 0.3333, 0.5, 0.4365], ["N", 0.5, 0.8333, 0.4365], ["N", 0.5, 0.3333, 0.4365], ["N", 0.6667, 0.6667, 0.4365], ["N", 0.8333, 1.0, 0.4365], ["N", 0.6667, 0.1667, 0.4365], ["N", 0.8333, 0.5, 0.4365], ["N", 0.0, 0.8333, 0.4365], ["N", 1.0, 0.3333, 0.4365], ["Ga", 0.1667, 0.6667, 0.3981], ["Ga", 0.3333, 1.0, 0.3981], ["Ga", 0.1667, 0.1667, 0.3981], ["Ga", 0.3333, 0.5, 0.3981], ["Ga", 0.5, 0.8333, 0.3981], ["Ga", 0.5, 0.3333, 0.3981], ["Ga", 0.6667, 0.6667, 0.3981], ["Ga", 0.8333, 1.0, 0.3981], ["Ga", 0.6667, 0.1667, 0.3981], ["Ga", 0.8333, 0.5, 0.3981], ["Ga", 0.0, 0.8333, 0.3981], ["Ga", 1.0, 0.3333, 0.3981], ["N", 0.0, 0.5, 0.3855], ["N", 0.1667, 0.8333, 0.3855], ["N", 0.0, 0.0, 0.3855], ["N", 0.1667, 0.3333, 0.3855], ["N", 0.3333, 0.6667, 0.3855], ["N", 0.3333, 0.1667, 0.3855], ["N", 0.5, 0.5, 0.3855], ["N", 0.6667, 0.8333, 0.3855], ["N", 0.5, 0.0, 0.3855], ["N", 0.6667, 0.3333, 0.3855], ["N", 0.8333, 0.6667, 0.3855], ["N", 0.8333, 0.1667, 0.3855], ["Ga", 0.0, 0.5, 0.347], ["Ga", 0.1667, 0.8333, 0.347], ["Ga", 0.0, 0.0, 0.347], ["Ga", 0.1667, 0.3333, 0.347], ["Ga", 0.3333, 0.6667, 0.347], ["Ga", 0.3333, 0.1667, 0.347], ["Ga", 0.5, 0.5, 0.347], ["Ga", 0.6667, 0.8333, 0.347], ["Ga", 0.5, 0.0, 0.347], ["Ga", 0.6667, 0.3333, 0.347], ["Ga", 0.8333, 0.6667, 0.347], ["Ga", 0.8333, 0.1667, 0.347], ["N", 0.1667, 0.6667, 0.3345], ["N", 0.3333, 1.0, 0.3345], ["N", 0.1667, 0.1667, 0.3345], ["N", 0.3333, 0.5, 0.3345], ["N", 0.5, 0.8333, 0.3345], ["N", 0.5, 0.3333, 0.3345], ["N", 0.6667, 0.6667, 0.3345], ["N", 0.8333, 1.0, 0.3345], ["N", 0.6667, 0.1667, 0.3345], ["N", 0.8333, 0.5, 0.3345], ["N", 0.0, 0.8333, 0.3345], ["N", 1.0, 0.3333, 0.3345], ["H", 0.3333, 1.0, 0.3144], ["H", 0.1667, 0.1667, 0.3144], ["H", 0.3333, 0.5, 0.3144], ["H", 0.5, 0.8333, 0.3144], ["H", 0.6667, 0.6667, 0.3144], ["H", 0.6667, 0.1667, 0.3144], ["H", 0.8333, 0.5, 0.3144], ["H", 0.0, 0.8333, 0.3144], ["H", 1.0, 0.3333, 0.3144], ["Ga", 0.9953, 0.4884, 0.9976], ["Ga", 0.1692, 0.8338, 0.0002], ["Ga", 0.9957, 0.003, 0.9956], ["Ga", 0.1668, 0.3284, 0.0068], ["Ga", 0.3231, 0.661, 0.9994], ["Ga", 0.3435, 0.1657, 0.0001], ["Ga", 0.4934, 0.4928, 0.0], ["Ga", 0.6659, 0.8324, 0.9975], ["Ga", 0.5021, 0.0029, 0.0103], ["Ga", 0.6678, 0.3428, 0.9966], ["Ga", 0.847, 0.6689, 0.0002], ["Ga", 0.8363, 0.1641, 0.0039], ["N", 0.1591, 0.6608, 0.0124], ["N", 0.3331, 0.9982, 0.0149], ["N", 0.1715, 0.1631, 0.0118], ["N", 0.331, 0.5002, 0.013], ["N", 0.4976, 0.8301, 0.012], ["N", 0.503, 0.3335, 0.0131], ["N", 0.6674, 0.6648, 0.0102], ["N", 0.8285, 0.9948, 0.0126], ["N", 0.6713, 0.1728, 0.011], ["N", 0.8348, 0.4967, 0.0126], ["N", 0.0059, 0.8432, 0.012], ["N", 0.0001, 0.3276, 0.0143], ["Ga", 0.1649, 0.6657, 0.0506], ["Ga", 0.3297, 0.9993, 0.0529], ["Ga", 0.1666, 0.1635, 0.0512], ["Ga", 0.3347, 0.5014, 0.052], ["Ga", 0.5, 0.8294, 0.0517], ["Ga", 0.501, 0.3335, 0.051], ["Ga", 0.6676, 0.6663, 0.05], ["Ga", 0.8333, 0.9978, 0.0512], ["Ga", 0.6699, 0.1714, 0.0522], ["Ga", 0.8338, 0.4999, 0.0505], ["Ga", 0.0006, 0.8348, 0.0504], ["Ga", 1.0, 0.3346, 0.0527], ["N", 0.0, 0.5, 0.0636], ["N", 0.1667, 0.8333, 0.0636], ["N", 0.0, 0.0, 0.0636], ["N", 0.1667, 0.3333, 0.0636], ["N", 0.3333, 0.6667, 0.0636], ["N", 0.3333, 0.1667, 0.0636], ["N", 0.5, 0.5, 0.0636], ["N", 0.6667, 0.8333, 0.0636], ["N", 0.5, 0.0, 0.0636], ["N", 0.6667, 0.3333, 0.0636], ["N", 0.8333, 0.6667, 0.0636], ["N", 0.8333, 0.1667, 0.0636], ["Ga", 0.0, 0.5, 0.102], ["Ga", 0.1667, 0.8333, 0.102], ["Ga", 0.0, 0.0, 0.102], ["Ga", 0.1667, 0.3333, 0.102], ["Ga", 0.3333, 0.6667, 0.102], ["Ga", 0.3333, 0.1667, 0.102], ["Ga", 0.5, 0.5, 0.102], ["Ga", 0.6667, 0.8333, 0.102], ["Ga", 0.5, 0.0, 0.102], ["Ga", 0.6667, 0.3333, 0.102], ["Ga", 0.8333, 0.6667, 0.102], ["Ga", 0.8333, 0.1667, 0.102], ["N", 0.1667, 0.6667, 0.1146], ["N", 0.3333, 1.0, 0.1146], ["N", 0.1667, 0.1667, 0.1146], ["N", 0.3333, 0.5, 0.1146], ["N", 0.5, 0.8333, 0.1146], ["N", 0.5, 0.3333, 0.1146], ["N", 0.6667, 0.6667, 0.1146], ["N", 0.8333, 1.0, 0.1146], ["N", 0.6667, 0.1667, 0.1146], ["N", 0.8333, 0.5, 0.1146], ["N", 0.0, 0.8333, 0.1146], ["N", 1.0, 0.3333, 0.1146], ["Ga", 0.1667, 0.6667, 0.153], ["Ga", 0.3333, 1.0, 0.153], ["Ga", 0.1667, 0.1667, 0.153], ["Ga", 0.3333, 0.5, 0.153], ["Ga", 0.5, 0.8333, 0.153], ["Ga", 0.5, 0.3333, 0.153], ["Ga", 0.6667, 0.6667, 0.153], ["Ga", 0.8333, 1.0, 0.153], ["Ga", 0.6667, 0.1667, 0.153], ["Ga", 0.8333, 0.5, 0.153], ["Ga", 0.0, 0.8333, 0.153], ["Ga", 1.0, 0.3333, 0.153], ["N", 0.0, 0.5, 0.1656], ["N", 0.1667, 0.8333, 0.1656], ["N", 0.0, 0.0, 0.1656], ["N", 0.1667, 0.3333, 0.1656], ["N", 0.3333, 0.6667, 0.1656], ["N", 0.3333, 0.1667, 0.1656], ["N", 0.5, 0.5, 0.1656], ["N", 0.6667, 0.8333, 0.1656], ["N", 0.5, 0.0, 0.1656], ["N", 0.6667, 0.3333, 0.1656], ["N", 0.8333, 0.6667, 0.1656], ["N", 0.8333, 0.1667, 0.1656], ["Ga", 0.0, 0.5, 0.2041], ["Ga", 0.1667, 0.8333, 0.2041], ["Ga", 0.0, 0.0, 0.2041], ["Ga", 0.1667, 0.3333, 0.2041], ["Ga", 0.3333, 0.6667, 0.2041], ["Ga", 0.3333, 0.1667, 0.2041], ["Ga", 0.5, 0.5, 0.2041], ["Ga", 0.6667, 0.8333, 0.2041], ["Ga", 0.5, 0.0, 0.2041], ["Ga", 0.6667, 0.3333, 0.2041], ["Ga", 0.8333, 0.6667, 0.2041], ["Ga", 0.8333, 0.1667, 0.2041], ["N", 0.1667, 0.6667, 0.2166], ["N", 0.3333, 1.0, 0.2166], ["N", 0.1667, 0.1667, 0.2166], ["N", 0.3333, 0.5, 0.2166], ["N", 0.5, 0.8333, 0.2166], ["N", 0.5, 0.3333, 0.2166], ["N", 0.6667, 0.6667, 0.2166], ["N", 0.8333, 1.0, 0.2166], ["N", 0.6667, 0.1667, 0.2166], ["N", 0.8333, 0.5, 0.2166], ["N", 0.0, 0.8333, 0.2166], ["N", 1.0, 0.3333, 0.2166], ["H", 0.3333, 1.0, 0.2367], ["H", 0.1667, 0.1667, 0.2367], ["H", 0.3333, 0.5, 0.2367], ["H", 0.5, 0.8333, 0.2367], ["H", 0.6667, 0.6667, 0.2367], ["H", 0.6667, 0.1667, 0.2367], ["H", 0.8333, 0.5, 0.2367], ["H", 0.0, 0.8333, 0.2367], ["H", 1.0, 0.3333, 0.2367], ["O", 0.3838, 0.5652, 0.737], ["N", 0.5162, 0.945, 0.5904], ["O", 0.6148, 0.9438, 0.8217], ["O", 0.884, 0.6798, 0.9648], ["O", 0.8354, 0.154, 0.5873], ["La", 0.5591, 0.3913, 0.7798], ["O", 0.1642, 0.9666, 0.8966], ["O", 0.577, 0.374, 0.908], ["O", 0.1976, 0.6962, 0.7274], ["Mg", 0.781, 0.4928, 0.7325], ["La", 0.207, 0.3525, 0.826], ["La", 0.1771, 0.8889, 0.7475], ["O", 0.4765, 0.976, 0.7168], ["Mg", 0.472, 0.314, 0.9439], ["La", 0.1421, 0.047, 0.6128], ["N", 0.7941, 0.7237, 0.9073], ["Mg", 0.1201, 0.0579, 0.6933], ["La", 0.1223, 0.1569, 0.7694], ["La", 0.6073, 0.7038, 0.8265], ["Mg", 0.7313, 0.5025, 0.8339], ["N", 0.6512, 0.9066, 0.8788], ["Mg", 0.8047, 0.3203, 0.9441], ["O", 0.3206, 0.6656, 0.9634], ["N", 0.015, 0.8912, 0.7749], ["O", 0.7699, 0.5221, 0.6353], ["O", 0.6643, 0.3593, 0.9607], ["N", 0.2901, 0.7457, 0.858], ["La", 0.4629, 0.1822, 0.7129], ["N", 0.6557, 0.3079, 0.8119], ["La", 0.1737, 0.3927, 0.6561], ["N", 0.1632, 0.9452, 0.837], ["N", 0.3214, 0.2833, 0.7979], ["N", 0.1042, 0.1461, 0.6572], ["O", 0.8656, 0.4656, 0.6988], ["Mg", 0.6664, 0.1451, 0.6007], ["La", 0.9957, 0.6427, 0.6121], ["O", 0.3283, 0.2032, 0.5884], ["Mg", 0.1792, 0.1564, 0.8879], ["O", 0.5333, 0.311, 0.6735], ["O", 0.8102, 0.1068, 0.6981], ["Mg", 0.3567, 0.2308, 0.6543], ["N", 0.7311, 0.8318, 0.6366], ["La", 0.0775, 0.6796, 0.6903], ["O", 0.2107, 0.8505, 0.9646], ["Mg", 0.4989, 0.9044, 0.8544], ["La", 0.1754, 0.036, 0.9412], ["La", 0.411, 0.9177, 0.6318], ["N", 0.0997, 0.345, 0.7549], ["Mg", 0.3497, 0.7028, 0.8946], ["N", 0.2854, 0.2612, 0.9204], ["O", 0.2967, 0.8322, 0.7815], ["Mg", 0.0086, 0.9507, 0.8143], ["La", 0.3803, 0.1577, 0.833], ["O", 0.1667, 0.3361, 0.5902], ["O", 0.9531, 0.332, 0.6389], ["O", 0.9108, 0.5157, 0.7624], ["Mg", 0.3582, 0.389, 0.6013], ["La", 0.5446, 0.936, 0.7808], ["N", 0.2482, 0.174, 0.7252], ["Mg", 0.2533, 0.3735, 0.7256], ["O", 0.3861, 0.8948, 0.9116], ["O", 0.0943, 0.4842, 0.812], ["La", 0.5947, 0.1725, 0.9005], ["O", 0.1545, 0.5759, 0.9084], ["O", 0.8417, 0.8731, 0.8369], ["Mg", 0.5608, 0.664, 0.7568], ["La", 0.0569, 0.648, 0.9415], ["Mg", 0.8518, 0.6852, 0.7754], ["La", 0.7997, 0.81, 0.7174], ["La", 0.8415, 0.0629, 0.6545], ["O", 0.2664, 0.7156, 0.6616], ["N", 0.9821, 0.0427, 0.9604], ["O", 0.6498, 0.11, 0.64], ["O", 0.67, 0.3155, 0.5879], ["O", 0.1516, 0.4163, 0.6983], ["N", 0.9894, 0.4422, 0.9621], ["Mg", 0.6711, 0.0334, 0.7264], ["La", 0.419, 0.7381, 0.7064], ["O", 0.5972, 0.7024, 0.6891], ["O", 0.9757, 0.0828, 0.8858], ["O", 0.8393, 0.654, 0.5856], ["N", 0.037, 0.8527, 0.7048], ["N", 0.7165, 0.627, 0.7432], ["Mg", 0.7438, 0.5267, 0.8897], ["La", 0.9596, 0.833, 0.8725], ["O", 0.6893, 0.1113, 0.9363], ["O", 0.3045, 0.2844, 0.8604], ["O", 0.4692, 0.6944, 0.7874], ["O", 0.9514, 0.9614, 0.5856], ["La", 0.8571, 0.3295, 0.7902], ["N", 0.912, 0.5951, 0.8582], ["La", 0.7427, 0.3319, 0.6595], ["O", 0.3805, 0.1447, 0.9658], ["La", 0.6769, 0.6351, 0.9461], ["O", 0.1614, 0.8425, 0.5914], ["O", 0.6127, 0.5518, 0.8619], ["O", 0.0114, 0.4954, 0.5862], ["La", 0.941, 0.3199, 0.7239], ["O", 0.0167, 0.1484, 0.8138], ["O", 0.6208, 0.3121, 0.7409], ["La", 0.8244, 0.9996, 0.9262], ["La", 0.0168, 0.4822, 0.8735], ["Mg", 0.6743, 0.4837, 0.5994], ["O", 0.3137, 0.0475, 0.6411], ["Mg", 0.4355, 0.4127, 0.8901], ["La", 0.2622, 0.4524, 0.9369], ["Mg", 0.9908, 0.3232, 0.6008], ["N", 0.5402, 0.5551, 0.5902], ["O", 0.6216, 0.8497, 0.7402], ["O", 0.7591, 0.1482, 0.7577], ["La", 0.4568, 0.8955, 0.9512], ["La", 0.7054, 0.8265, 0.5951], ["La", 0.2275, 0.583, 0.7684], ["Mg", 0.2858, 0.9119, 0.8792], ["La", 0.6088, 0.5961, 0.6532], ["O", 0.4567, 0.4618, 0.9645], ["La", 0.154, 0.7383, 0.8235], ["La", 0.8229, 0.0569, 0.8513], ["N", 0.6983, 0.602, 0.8024], ["Mg", 0.6202, 0.7117, 0.889], ["O", 0.6507, 0.835, 0.961], ["O", 0.8281, 0.3694, 0.9031], ["O", 0.47, 0.0647, 0.8639], ["O", 0.3813, 0.4067, 0.6398], ["N", 0.4377, 0.5876, 0.9078]]}, "structure_after_r2scan": {"lattice_angstrom": [[9.567, 5.524, 0.0], [-9.567, 5.524, 0.0], [0.0, 0.0, 50.912]], "sites_fractional": [["Ga", 0.0009, 0.5014, 0.5505], ["Ga", 0.1721, 0.8443, 0.5552], ["Ga", 0.9951, 0.9964, 0.5506], ["Ga", 0.1639, 0.3304, 0.5534], ["Ga", 0.3328, 0.6658, 0.5459], ["Ga", 0.3379, 0.1766, 0.5537], ["Ga", 0.5123, 0.513, 0.5542], ["Ga", 0.6669, 0.8339, 0.5398], ["Ga", 0.4985, 0.9929, 0.555], ["Ga", 0.6667, 0.3305, 0.552], ["Ga", 0.8424, 0.6698, 0.5503], ["Ga", 0.8303, 0.1648, 0.5511], ["N", 0.1691, 0.6743, 0.5396], ["N", 0.3374, 0.0063, 0.5408], ["N", 0.1647, 0.1661, 0.5394], ["N", 0.334, 0.4982, 0.5397], ["N", 0.497, 0.831, 0.5363], ["N", 0.5038, 0.3406, 0.5394], ["N", 0.6752, 0.6697, 0.5367], ["N", 0.8342, 0.0038, 0.5365], ["N", 0.6632, 0.1626, 0.5389], ["N", 0.8341, 0.4982, 0.5381], ["N", 0.0073, 0.8363, 0.5384], ["N", 0.0007, 0.3331, 0.5389], ["Ga", 0.1652, 0.6686, 0.5003], ["Ga", 0.3337, 0.0013, 0.502], ["Ga", 0.1674, 0.167, 0.501], ["Ga", 0.3334, 0.4975, 0.5005], ["Ga", 0.4975, 0.8347, 0.4981], ["Ga", 0.5003, 0.3335, 0.5012], ["Ga", 0.6673, 0.6628, 0.4988], ["Ga", 0.8372, 0.0043, 0.4985], ["Ga", 0.6656, 0.1662, 0.5009], ["Ga", 0.8325, 0.4986, 0.5002], ["Ga", 0.0018, 0.8338, 0.5005], ["Ga", 0.0005, 0.3332, 0.5006], ["N", 0.0, 0.5, 0.4875], ["N", 0.1667, 0.8333, 0.4875], ["N", 0.0, 0.0, 0.4875], ["N", 0.1667, 0.3333, 0.4875], ["N", 0.3333, 0.6667, 0.4875], ["N", 0.3333, 0.1667, 0.4875], ["N", 0.5, 0.5, 0.4875], ["N", 0.6667, 0.8333, 0.4875], ["N", 0.5, 0.0, 0.4875], ["N", 0.6667, 0.3333, 0.4875], ["N", 0.8333, 0.6667, 0.4875], ["N", 0.8333, 0.1667, 0.4875], ["Ga", 0.0, 0.5, 0.4491], ["Ga", 0.1667, 0.8333, 0.4491], ["Ga", 0.0, 0.0, 0.4491], ["Ga", 0.1667, 0.3333, 0.4491], ["Ga", 0.3333, 0.6667, 0.4491], ["Ga", 0.3333, 0.1667, 0.4491], ["Ga", 0.5, 0.5, 0.4491], ["Ga", 0.6667, 0.8333, 0.4491], ["Ga", 0.5, 0.0, 0.4491], ["Ga", 0.6667, 0.3333, 0.4491], ["Ga", 0.8333, 0.6667, 0.4491], ["Ga", 0.8333, 0.1667, 0.4491], ["N", 0.1667, 0.6667, 0.4365], ["N", 0.3333, 1.0, 0.4365], ["N", 0.1667, 0.1667, 0.4365], ["N", 0.3333, 0.5, 0.4365], ["N", 0.5, 0.8333, 0.4365], ["N", 0.5, 0.3333, 0.4365], ["N", 0.6667, 0.6667, 0.4365], ["N", 0.8333, 1.0, 0.4365], ["N", 0.6667, 0.1667, 0.4365], ["N", 0.8333, 0.5, 0.4365], ["N", 0.0, 0.8333, 0.4365], ["N", 1.0, 0.3333, 0.4365], ["Ga", 0.1667, 0.6667, 0.3981], ["Ga", 0.3333, 1.0, 0.3981], ["Ga", 0.1667, 0.1667, 0.3981], ["Ga", 0.3333, 0.5, 0.3981], ["Ga", 0.5, 0.8333, 0.3981], ["Ga", 0.5, 0.3333, 0.3981], ["Ga", 0.6667, 0.6667, 0.3981], ["Ga", 0.8333, 1.0, 0.3981], ["Ga", 0.6667, 0.1667, 0.3981], ["Ga", 0.8333, 0.5, 0.3981], ["Ga", 0.0, 0.8333, 0.3981], ["Ga", 1.0, 0.3333, 0.3981], ["N", 0.0, 0.5, 0.3855], ["N", 0.1667, 0.8333, 0.3855], ["N", 0.0, 0.0, 0.3855], ["N", 0.1667, 0.3333, 0.3855], ["N", 0.3333, 0.6667, 0.3855], ["N", 0.3333, 0.1667, 0.3855], ["N", 0.5, 0.5, 0.3855], ["N", 0.6667, 0.8333, 0.3855], ["N", 0.5, 0.0, 0.3855], ["N", 0.6667, 0.3333, 0.3855], ["N", 0.8333, 0.6667, 0.3855], ["N", 0.8333, 0.1667, 0.3855], ["Ga", 0.0, 0.5, 0.347], ["Ga", 0.1667, 0.8333, 0.347], ["Ga", 0.0, 0.0, 0.347], ["Ga", 0.1667, 0.3333, 0.347], ["Ga", 0.3333, 0.6667, 0.347], ["Ga", 0.3333, 0.1667, 0.347], ["Ga", 0.5, 0.5, 0.347], ["Ga", 0.6667, 0.8333, 0.347], ["Ga", 0.5, 0.0, 0.347], ["Ga", 0.6667, 0.3333, 0.347], ["Ga", 0.8333, 0.6667, 0.347], ["Ga", 0.8333, 0.1667, 0.347], ["N", 0.1667, 0.6667, 0.3345], ["N", 0.3333, 1.0, 0.3345], ["N", 0.1667, 0.1667, 0.3345], ["N", 0.3333, 0.5, 0.3345], ["N", 0.5, 0.8333, 0.3345], ["N", 0.5, 0.3333, 0.3345], ["N", 0.6667, 0.6667, 0.3345], ["N", 0.8333, 1.0, 0.3345], ["N", 0.6667, 0.1667, 0.3345], ["N", 0.8333, 0.5, 0.3345], ["N", 0.0, 0.8333, 0.3345], ["N", 1.0, 0.3333, 0.3345], ["H", 0.3333, 1.0, 0.3144], ["H", 0.1667, 0.1667, 0.3144], ["H", 0.3333, 0.5, 0.3144], ["H", 0.5, 0.8333, 0.3144], ["H", 0.6667, 0.6667, 0.3144], ["H", 0.6667, 0.1667, 0.3144], ["H", 0.8333, 0.5, 0.3144], ["H", 0.0, 0.8333, 0.3144], ["H", 1.0, 0.3333, 0.3144], ["Ga", 0.9918, 0.483, 0.9976], ["Ga", 0.1701, 0.8359, 0.0002], ["Ga", 0.9945, 0.0062, 0.9991], ["Ga", 0.1647, 0.3236, 0.0049], ["Ga", 0.3191, 0.6598, 0.0003], ["Ga", 0.341, 0.1655, 0.0011], ["Ga", 0.4917, 0.493, 0.0001], ["Ga", 0.6656, 0.8315, 0.9983], ["Ga", 0.5076, 0.0055, 0.0064], ["Ga", 0.6662, 0.3385, 0.9967], ["Ga", 0.8454, 0.6681, 0.9998], ["Ga", 0.8631, 0.1581, 0.9939], ["N", 0.1552, 0.6608, 0.0127], ["N", 0.3379, 0.999, 0.0142], ["N", 0.1723, 0.1619, 0.0137], ["N", 0.3287, 0.4983, 0.0132], ["N", 0.4954, 0.8288, 0.0114], ["N", 0.5024, 0.3336, 0.0132], ["N", 0.6667, 0.6628, 0.0104], ["N", 0.8243, 0.9906, 0.0138], ["N", 0.6793, 0.1718, 0.0092], ["N", 0.833, 0.4966, 0.0124], ["N", 0.0047, 0.8424, 0.0122], ["N", 0.9999, 0.3247, 0.0135], ["Ga", 0.1638, 0.6653, 0.0505], ["Ga", 0.3324, 0.9996, 0.0521], ["Ga", 0.167, 0.1648, 0.0517], ["Ga", 0.3334, 0.5002, 0.0516], ["Ga", 0.5, 0.8315, 0.051], ["Ga", 0.5013, 0.3336, 0.0509], ["Ga", 0.6675, 0.6665, 0.0497], ["Ga", 0.832, 0.9997, 0.051], ["Ga", 0.6726, 0.1712, 0.0497], ["Ga", 0.8333, 0.4995, 0.0502], ["Ga", 0.0004, 0.835, 0.0504], ["Ga", 0.9984, 0.3324, 0.0512], ["N", 0.0, 0.5, 0.0636], ["N", 0.1667, 0.8333, 0.0636], ["N", 0.0, 0.0, 0.0636], ["N", 0.1667, 0.3333, 0.0636], ["N", 0.3333, 0.6667, 0.0636], ["N", 0.3333, 0.1667, 0.0636], ["N", 0.5, 0.5, 0.0636], ["N", 0.6667, 0.8333, 0.0636], ["N", 0.5, 0.0, 0.0636], ["N", 0.6667, 0.3333, 0.0636], ["N", 0.8333, 0.6667, 0.0636], ["N", 0.8333, 0.1667, 0.0636], ["Ga", 0.0, 0.5, 0.102], ["Ga", 0.1667, 0.8333, 0.102], ["Ga", 0.0, 0.0, 0.102], ["Ga", 0.1667, 0.3333, 0.102], ["Ga", 0.3333, 0.6667, 0.102], ["Ga", 0.3333, 0.1667, 0.102], ["Ga", 0.5, 0.5, 0.102], ["Ga", 0.6667, 0.8333, 0.102], ["Ga", 0.5, 0.0, 0.102], ["Ga", 0.6667, 0.3333, 0.102], ["Ga", 0.8333, 0.6667, 0.102], ["Ga", 0.8333, 0.1667, 0.102], ["N", 0.1667, 0.6667, 0.1146], ["N", 0.3333, 1.0, 0.1146], ["N", 0.1667, 0.1667, 0.1146], ["N", 0.3333, 0.5, 0.1146], ["N", 0.5, 0.8333, 0.1146], ["N", 0.5, 0.3333, 0.1146], ["N", 0.6667, 0.6667, 0.1146], ["N", 0.8333, 1.0, 0.1146], ["N", 0.6667, 0.1667, 0.1146], ["N", 0.8333, 0.5, 0.1146], ["N", 0.0, 0.8333, 0.1146], ["N", 1.0, 0.3333, 0.1146], ["Ga", 0.1667, 0.6667, 0.153], ["Ga", 0.3333, 1.0, 0.153], ["Ga", 0.1667, 0.1667, 0.153], ["Ga", 0.3333, 0.5, 0.153], ["Ga", 0.5, 0.8333, 0.153], ["Ga", 0.5, 0.3333, 0.153], ["Ga", 0.6667, 0.6667, 0.153], ["Ga", 0.8333, 1.0, 0.153], ["Ga", 0.6667, 0.1667, 0.153], ["Ga", 0.8333, 0.5, 0.153], ["Ga", 0.0, 0.8333, 0.153], ["Ga", 1.0, 0.3333, 0.153], ["N", 0.0, 0.5, 0.1656], ["N", 0.1667, 0.8333, 0.1656], ["N", 0.0, 0.0, 0.1656], ["N", 0.1667, 0.3333, 0.1656], ["N", 0.3333, 0.6667, 0.1656], ["N", 0.3333, 0.1667, 0.1656], ["N", 0.5, 0.5, 0.1656], ["N", 0.6667, 0.8333, 0.1656], ["N", 0.5, 0.0, 0.1656], ["N", 0.6667, 0.3333, 0.1656], ["N", 0.8333, 0.6667, 0.1656], ["N", 0.8333, 0.1667, 0.1656], ["Ga", 0.0, 0.5, 0.2041], ["Ga", 0.1667, 0.8333, 0.2041], ["Ga", 0.0, 0.0, 0.2041], ["Ga", 0.1667, 0.3333, 0.2041], ["Ga", 0.3333, 0.6667, 0.2041], ["Ga", 0.3333, 0.1667, 0.2041], ["Ga", 0.5, 0.5, 0.2041], ["Ga", 0.6667, 0.8333, 0.2041], ["Ga", 0.5, 0.0, 0.2041], ["Ga", 0.6667, 0.3333, 0.2041], ["Ga", 0.8333, 0.6667, 0.2041], ["Ga", 0.8333, 0.1667, 0.2041], ["N", 0.1667, 0.6667, 0.2166], ["N", 0.3333, 1.0, 0.2166], ["N", 0.1667, 0.1667, 0.2166], ["N", 0.3333, 0.5, 0.2166], ["N", 0.5, 0.8333, 0.2166], ["N", 0.5, 0.3333, 0.2166], ["N", 0.6667, 0.6667, 0.2166], ["N", 0.8333, 1.0, 0.2166], ["N", 0.6667, 0.1667, 0.2166], ["N", 0.8333, 0.5, 0.2166], ["N", 0.0, 0.8333, 0.2166], ["N", 1.0, 0.3333, 0.2166], ["H", 0.3333, 1.0, 0.2367], ["H", 0.1667, 0.1667, 0.2367], ["H", 0.3333, 0.5, 0.2367], ["H", 0.5, 0.8333, 0.2367], ["H", 0.6667, 0.6667, 0.2367], ["H", 0.6667, 0.1667, 0.2367], ["H", 0.8333, 0.5, 0.2367], ["H", 0.0, 0.8333, 0.2367], ["H", 1.0, 0.3333, 0.2367], ["O", 0.3603, 0.5693, 0.7349], ["N", 0.5118, 0.9509, 0.5898], ["O", 0.5963, 0.9432, 0.8241], ["O", 0.8809, 0.6857, 0.9642], ["O", 0.8286, 0.1564, 0.5873], ["La", 0.5666, 0.3983, 0.7815], ["O", 0.1409, 0.9748, 0.8985], ["O", 0.5732, 0.4081, 0.9099], ["O", 0.1806, 0.7122, 0.7252], ["Mg", 0.7735, 0.5017, 0.733], ["La", 0.2115, 0.3792, 0.8258], ["La", 0.1655, 0.902, 0.7453], ["O", 0.4571, 0.9876, 0.7158], ["Mg", 0.4573, 0.3241, 0.9447], ["La", 0.1282, 0.0631, 0.6135], ["N", 0.7732, 0.7661, 0.9075], ["Mg", 0.1053, 0.065, 0.6913], ["La", 0.1287, 0.175, 0.7691], ["La", 0.6003, 0.7081, 0.8261], ["Mg", 0.746, 0.5019, 0.832], ["N", 0.6414, 0.9478, 0.8846], ["Mg", 0.7895, 0.3095, 0.9455], ["O", 0.2935, 0.6526, 0.9648], ["N", 0.0113, 0.9155, 0.7752], ["O", 0.7716, 0.5392, 0.6359], ["O", 0.6513, 0.3569, 0.9609], ["N", 0.2779, 0.7561, 0.8563], ["La", 0.454, 0.1997, 0.7107], ["N", 0.6653, 0.3106, 0.8133], ["La", 0.1586, 0.4175, 0.6545], ["N", 0.1486, 0.9546, 0.8387], ["N", 0.326, 0.3015, 0.7991], ["N", 0.0917, 0.1629, 0.6562], ["O", 0.8441, 0.4686, 0.6979], ["Mg", 0.6607, 0.1504, 0.6011], ["La", 0.0061, 0.6491, 0.6143], ["O", 0.3262, 0.2097, 0.5888], ["Mg", 0.1658, 0.1658, 0.8876], ["O", 0.5225, 0.3383, 0.6714], ["O", 0.7906, 0.0922, 0.6994], ["Mg", 0.3356, 0.2488, 0.6552], ["N", 0.7221, 0.8431, 0.6364], ["La", 0.052, 0.6823, 0.6883], ["O", 0.1979, 0.8588, 0.9648], ["Mg", 0.4842, 0.9163, 0.857], ["La", 0.1528, 0.0458, 0.9427], ["La", 0.3838, 0.9278, 0.6289], ["N", 0.0848, 0.3433, 0.7531], ["Mg", 0.2959, 0.6847, 0.8923], ["N", 0.2706, 0.2681, 0.9208], ["O", 0.2791, 0.8374, 0.7805], ["Mg", 0.0041, 0.976, 0.815], ["La", 0.3672, 0.1659, 0.8348], ["O", 0.1593, 0.3344, 0.5902], ["O", 0.9356, 0.3425, 0.6375], ["O", 0.9109, 0.4793, 0.7564], ["Mg", 0.355, 0.3976, 0.6013], ["La", 0.5238, 0.9297, 0.7822], ["N", 0.2384, 0.1849, 0.7221], ["Mg", 0.2332, 0.3781, 0.7226], ["O", 0.324, 0.8599, 0.9115], ["O", 0.0814, 0.4951, 0.8097], ["La", 0.5666, 0.1709, 0.9047], ["O", 0.1126, 0.5472, 0.9067], ["O", 0.832, 0.8952, 0.837], ["Mg", 0.5346, 0.6587, 0.7546], ["La", 0.0603, 0.6559, 0.9423], ["Mg", 0.8348, 0.7275, 0.7765], ["La", 0.7853, 0.824, 0.717], ["La", 0.8252, 0.0703, 0.6554], ["O", 0.2079, 0.7047, 0.6514], ["N", 0.9805, 0.1045, 0.9678], ["O", 0.6317, 0.1146, 0.64], ["O", 0.6696, 0.3238, 0.5883], ["O", 0.1361, 0.4377, 0.6965], ["N", 0.9782, 0.4387, 0.9619], ["Mg", 0.6465, 0.0344, 0.7268], ["La", 0.4047, 0.7474, 0.7065], ["O", 0.5818, 0.7096, 0.6887], ["O", 0.9631, 0.0995, 0.8845], ["O", 0.8487, 0.659, 0.5858], ["N", 0.0146, 0.8579, 0.7034], ["N", 0.7094, 0.6406, 0.7445], ["Mg", 0.7073, 0.5585, 0.8872], ["La", 0.9435, 0.8458, 0.8725], ["O", 0.6535, 0.0949, 0.9402], ["O", 0.2942, 0.2977, 0.861], ["O", 0.4581, 0.6918, 0.7873], ["O", 0.945, 0.9648, 0.5852], ["La", 0.8589, 0.3123, 0.7901], ["N", 0.8744, 0.5892, 0.8641], ["La", 0.726, 0.3405, 0.6583], ["O", 0.3528, 0.1564, 0.9658], ["La", 0.672, 0.6371, 0.9452], ["O", 0.1692, 0.8543, 0.5923], ["O", 0.5724, 0.5816, 0.865], ["O", 0.0196, 0.5047, 0.5863], ["La", 0.9204, 0.3204, 0.7234], ["O", 0.0096, 0.1763, 0.8134], ["O", 0.6053, 0.3227, 0.7403], ["La", 0.8064, 0.0129, 0.9215], ["La", 0.963, 0.4521, 0.8742], ["Mg", 0.681, 0.4978, 0.5997], ["O", 0.2966, 0.0627, 0.6431], ["Mg", 0.416, 0.4313, 0.8918], ["La", 0.2321, 0.4465, 0.9386], ["Mg", 0.9833, 0.3265, 0.6003], ["N", 0.5397, 0.5607, 0.5901], ["O", 0.5903, 0.8462, 0.7391], ["O", 0.7336, 0.1363, 0.7588], ["La", 0.4551, 0.85, 0.9434], ["La", 0.6951, 0.8387, 0.596], ["La", 0.1937, 0.5817, 0.7653], ["Mg", 0.2582, 0.9146, 0.8791], ["La", 0.5964, 0.5997, 0.6535], ["O", 0.4484, 0.4721, 0.965], ["La", 0.144, 0.7483, 0.8227], ["La", 0.8068, 0.0748, 0.8507], ["N", 0.7082, 0.6109, 0.8051], ["Mg", 0.5901, 0.7379, 0.8903], ["O", 0.6562, 0.8319, 0.9617], ["O", 0.802, 0.3099, 0.904], ["O", 0.4463, 0.0709, 0.8673], ["O", 0.3666, 0.4261, 0.6395], ["N", 0.413, 0.6137, 0.9113]]}, "definitions": "The barrier for holes is the channel's valence edge less the insulator's, and that for electrons is the insulator's conduction edge less the channel's. By our own rule, the glass's valence edge passes over one filled level for every 20 anions, which in oxides usually puts it 0.2 to 0.7 eV under the highest, and with nitrogen can put it further. Its conduction edge passes over up to as many empty levels that are spread over fewer than ten atoms.", "run_times": ["r²SCAN and HSE06 on the channel's crystal (4 atoms): 11 s on 16 vCPUs (Intel Xeon).", "melt, quench and vibrations of the glass with PET-MAD, 6 runs (100 atoms): 1,719 to 1,904 s each on 4 vCPUs (AMD EPYC).", "r²SCAN relaxation of the glass in the DFT code, 6 runs (100 atoms): 181 to 784 s each on 16 vCPUs (AMD EPYC, Intel Xeon).", "levels of the glass in the DFT code, once with HSE06 and twice with dielectric-dependent PBE0, 6 runs (100 atoms): 412 to 674 s each on 16 vCPUs (AMD EPYC, Intel Xeon).", "melt and quench of the insulator on the channel with PET-MAD, 10 runs (293 atoms): 895 to 1,845 s each on 16 vCPUs (AMD EPYC, Intel Xeon).", "r²SCAN relaxation of the stack in the DFT code, 10 runs (383 atoms): 543 to 1,106 s each on 16 vCPUs (AMD EPYC, Intel Xeon)."]}